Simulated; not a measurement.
{"formula": "Ca2RhZrO6", "space_group": "P2_1/c", "property": "orbital make-up of the electronic states", "method": {"name": "r²SCAN, with Löwdin's projections of the states", "program": "our DFT code", "known_error": "In our tests on 61 crystals, our DFT code and VASP agreed within 0.05 eV on a centre and 1 point on a share nine times in ten, but another choice of orbitals often changes a share by 10 to 60% of itself, and typically moves a centre by 0.1 eV, or by 0.3 for an early metal's d and 0.7 for a metal's p."}, "notes": ["Our DFT code projects the states on free atoms' orbitals, made orthogonal by Löwdin's method, and our own script averages over energy, so counts and shares are approximate.", "A shell's centre is the mean energy of the middle 80% of its filled states, over all its element's atoms, and its marks are the means around their 10% and 90% points. Its count includes its share of the bonds, so a formally empty shell has one too.", "What a shell has below the lowest energy that is counted, as in the 2s bands of N, O and F, is left out, so its count can be short.", "Energies are from the valence-band top, and states are counted down to −12 eV. A shell may have gaps between its marks, so its centre is a mean and needn't be a level. Weight in a distant band can pull a mark far out, and the centre too.", "The shares of the highest filled and the lowest empty state are means over any states that are degenerate with them. Those within 0.3 eV can differ, since a flatter band nearby can outweigh that state.", "The rest of the states lies in shells that aren't named, such as most elements' outer s, or in no orbital, as between the atoms. Most metals' empty p shells aren't projected on, so their neighbours' counts and shares take in part of that weight.", "The empty d shell of Ca is projected on for the shares, and not for the counts.", "The d shell of Ca is wide enough to take in part of the neighbours' states, so its weight in the filled states can be too high.", "The remaining notes are on the crystal's structure and ground state.", "r²SCAN can choose the wrong magnetic order, or give one to a crystal that really has none."], "caution": "The crystal's structure or ground state is in some doubt; see the notes after the results.", "structure": {"cell": {"a": 5.493, "b": 5.648, "c": 9.513, "beta": 124.97}, "sites": [["Ca", "4e", 0.2333, 0.0525, 0.7493], ["Rh", "2a", 0, 0, 0], ["Zr", "2d", 0.5, 0, 0.5], ["O", "4e", 0.1444, 0.211, 0.4496], ["O", "4e", 0.2415, 0.7037, 0.4475], ["O", "4e", 0.3389, 0.0298, 0.2427]], "relaxed_in": "r²SCAN", "starting_structure": "a calculated one from the Alexandria database"}, "values": {"filled_shells": {"Rh 4d": {"electrons_per_atom": 6.9, "centre_eV": -3.46, "lower_mark_eV": -6.0, "upper_mark_eV": -0.4}, "Zr 4d": {"electrons_per_atom": 1.9, "centre_eV": -4.17, "lower_mark_eV": -6.0, "upper_mark_eV": -2.0}, "O 2p": {"electrons_per_atom": 5.0, "centre_eV": -3.31, "lower_mark_eV": -5.6, "upper_mark_eV": -1.5}}, "shares_within_0.3_eV_of_the_valence_band_top_percent": {"Rh 4d": 53, "O 2p": 42, "Ca 3d": 2, "Zr 4d": 1, "the rest": 2}, "shares_within_0.3_eV_of_the_conduction_band_bottom_percent": {"Rh 4d": 57, "O 2p": 38, "Ca 3d": 2, "Zr 4d": 1, "the rest": 2}, "shares_of_the_highest_filled_state_percent": {"Rh 4d": 54, "O 2p": 41, "Ca 3d": 2, "Zr 4d": 1, "the rest": 2}, "shares_of_the_lowest_empty_state_percent": {"Rh 4d": 61, "O 2p": 33, "Ca 3d": 3, "Zr 4d": 1, "the rest": 2}, "other_spins_edge_below_the_valence_band_top_eV": 0.24, "other_spins_edge_above_the_conduction_band_bottom_eV": 1.7, "top_and_bottom_have_opposite_spins": false}, "ground_state": {"method": "r²SCAN", "program": "our DFT code", "energy_above_hull_meV_per_atom": 34, "magnetic_order": "ferromagnetic"}, "notes_on_the_results": {"notes": ["The remaining notes are on the crystal's structure and ground state.", "Without a U, the gap in r²SCAN of a compound with moments on an open d shell can be several times too narrow.", "The ground state leaves out spin–orbit coupling, which is strong on Rh, and can change or remove the moments, and with them the order and any gap."]}, "run_times": {"this_property": ["Our DFT code, r²SCAN single point with density of states, 2 runs (20 atoms, 245 k-points, 700-point k-mesh for the density of states, spin-polarised): 98 s to 1.9 min each on 16 vCPUs (AMD EPYC).", "Of these, the runs added for the analysis of the shells (methods run: r²SCAN) used 26 vCPU-minutes.", "Of these, the runs added for the analysis of the band edges (methods run: r²SCAN) used 30 vCPU-minutes.", "A calculation may also rest on runs that weren't added for it."]}}